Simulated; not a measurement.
{"formula": "Cr5C2", "space_group": "C2/c", "property": "magnetocrystalline anisotropy and orbital moments", "method": {"name": "r²SCAN with spin–orbit coupling, in the projected form, by second variation, summed by tetrahedra, without the spins' canting", "program": "dft", "known_error": "On 20 ferromagnetic metals in our tests, given their measured structures and orders, it had the measured easy direction for 16 and the anisotropy constant within a factor of two for 10, but another order can reverse its sign. r²SCAN has no unique form for spins that can tilt. On 60 random magnets with small cells, in the DFT code but with smearing, older PAW data and coarser k-meshes, the spin–orbit part in its multicollinear form, which we trust less, differed from the projected form's by a median of 21%, and had the other sign for 6."}, "notes": ["In the calculated order, spins are parallel out to 2.46 Å, and opposed in all of the Cr2–Cr3 pairs at 2.49 Å and in none of the Cr1–Cr3 pairs at 2.50 Å. An element's sites are numbered as they come in the structure. The real crystal's pattern can be another.", "The anisotropy is for 0 K, and includes the dipolar energy. We haven't tested the orbital moments against measurements.", "The remaining notes are on the crystal's structure and ground state.", "r²SCAN puts the magnetic metals Cr, Fe and Co too low in energy beside many of their compounds, so one that has been made can seem unstable, most of all where that element is among its competing phases.", "r²SCAN can give a metal moments that are too large, or that the real one lacks, and can choose the wrong order."], "caution": "The crystal's structure or ground state is in some doubt; see the notes after the results.", "structure": {"cell": {"a": 11.501, "b": 4.608, "c": 5.157, "beta": 97.51}, "sites": [["Cr", "4e", 0, 0.0931, 0.25], ["Cr", "8f", 0.0996, 0.4094, 0.924], ["Cr", "8f", 0.2194, 0.0924, 0.3103], ["C", "8f", 0.1125, 0.1874, 0.5876]], "relaxed_in": "r²SCAN", "starting_structure": "a calculated one from the Alexandria database"}, "values": {"anisotropy_constant_MJ_per_m3": 0.049, "anisotropy_energy_meV_per_magnetic_atom": 0.0042, "easy_axis": "[−0.07 0 1]", "hard_axis": "[1 0 0.63]", "direction_is_clear_of_the_k_point_error": true, "spin_magnetisation_T": 0.09, "orbital_moments_μB": {"spins along [−0.07 0 1]": {"Cr1": -0.008, "Cr2": -0.007, "Cr3": -0.004}, "spins along b": {"Cr1": -0.003, "Cr2": -0.005, "Cr3": -0.005}}}, "ground_state": {"method": "r²SCAN", "program": "dft", "energy_above_hull_meV_per_atom": 90, "magnetic_order": "ferrimagnetic", "kind_of_order_is_decided_in_this_method": false}, "notes_on_the_results": {"notes": ["Spin–orbit coupling is added to the collinear state by second variation. In r²SCAN the spin moments within atomic spheres are Cr1 −0.94, Cr2 1.49, Cr3 −0.82 μB.", "The easiest direction is [−0.07 0 1]. Spins along b cost 0.0042 meV per magnetic atom more, and along [1 0 0.63], the hardest, 0.0091. The barrier between the first two is K = 0.049 MJ/m³, to within about 0.008 from the k-points and how they are summed.", "In meV per magnetic atom, the energy along b less that along [−0.07 0 1] is made of −0.0104 from spin–orbit coupling in second variation with smearing, −0.0007 from removing the smearing and +0.0153 from the dipolar fields between the atoms (without a sample's shape). Half the change in each element's spin–orbit energy is Cr −0.0108, C +0.0000. That splits what two elements cause together equally between them, and would add up to the first part if second order were exact.", "Orbital moments are means over a site's atoms, projected on orthogonalised (Löwdin) atomic orbitals, in second variation, and positive where parallel to the atom's spin.", "The anisotropy field 2|K|/M would be 1.38 T and the hardness 2.77, but no field, magnetic hardness or energy product is given as a value where μ₀M is under 0.2 T.", "The dipolar part is summed over the spin density of the run without spin–orbit coupling. It leaves out each atom's field on itself, taking an atom to be all the points that lie nearest to it. With touching spheres as the atoms, it would be +0.0144 meV per magnetic atom, in place of +0.0153.", "In its projected form, r²SCAN sees the spin density only along the direction that is being tested, so a tilt of the spins away from that direction has no exchange field. Symmetry lets the spins cant when they lie along some of these directions. The projected form leaves out the energy of that canting, which can exceed the whole anisotropy, and reverse its sign.", "The finest k-mesh has 3,072 points. The directions' energies are summed on it by tetrahedra, which have no smearing but converge more slowly with the k-mesh. The density, the spin and orbital moments and the elements' shares have a Gaussian smearing of 0.1 eV. The PAW data and the cutoff, of 528 eV, are the defaults of the DFT code.", "The remaining notes are on the crystal's structure and ground state.", "The magnetic order is undecided, since the lowest states are too close to rank with confidence."]}, "run_times": {"this_property": ["r²SCAN single point (14 atoms, 384 k-points, spin-polarised): 30 s on 8 vCPUs (Intel Xeon).", "NumPy and SciPy, dipolar sum over the spin density: 4 s on 8 vCPUs (Intel Xeon).", "r²SCAN single point with force-theorem magnetic anisotropy, continued from the converged state (14 atoms, 384 k-points, 3,072-point k-mesh for the non-self-consistent bands, spin-polarised): 5.4 min on 8 vCPUs (Intel Xeon).", "Together these used 48 vCPU-minutes."]}}